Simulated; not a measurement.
{"subject": "Diffusion of one Na adatom on bare GaN(10-10)", "series": ["Adatoms on bare GaN(10-10), in which the adatom changes", "Na adatoms on bare faces of compounds and semiconductors, in which the substrate changes"], "substrate": "The cell has Ga₄₈N₄₈ and one adatom, in 10.85 × 10.35 Å at 118°, and is 24.6 Å high. The slab was cut from the bulk crystal, with 4 bilayers and a bare, relaxed back. The lowest 2 are held. Its lattice constants are r²SCAN+rVV10's. The clean slab was relaxed in each semilocal method, also from one random shake, which found nothing lower by over 0.02 eV.", "method": {"r²SCAN+rVV10": "Plane-wave PAW in the DFT code, with a cutoff of 510 eV (the middle of a smooth one), 2 × 2 k-points centred on Γ, Gaussian smearing of 0.01 eV extrapolated to zero, and a dipole correction. Spin is collinear, with a free moment. Each site and saddle is converged to 0.03 eV/Å on DFT's own forces, and each saddle's DFT curvature along its path is negative or nearly zero, unless a doubt says otherwise. Forces had an SCF tolerance of 1e-6 eV an atom, which is looser than the default. Each energy had the default, and the program's search for lower electronic states.", "rev-vdW-DF2": "Converged in the same way in the same cell, with a cutoff of 510 eV. r²SCAN+rVV10's points didn't give its barriers, so it had a search of its own, from those paths.", "PBEsol": "Converged in the same way in the same cell, with a cutoff of 510 eV. r²SCAN+rVV10's points didn't give its barriers, so it had a search of its own, from those paths.", "HSE06+D3(BJ)": "Single points on r²SCAN+rVV10's structures, at 510 eV, with the search for lower electronic states. D3 has its published weights, under which its coefficients can jump along a path, so the barriers are HSE06's without it. Only each route's highest saddle was repeated.", "search": "The learned potential PET-MAD-S v1.6.0 and then PET-OMat-S v1.0.0, corrected to this case's 92 r²SCAN+rVV10 points, proposed the structures. From 18 unlike places it found 2 sites and traced 4 paths between sites. Exchange with the surface's atoms isn't covered. Every energy here is DFT's, but which sites a saddle joins, and the stability of each point in other directions, rest on that corrected potential. One more round let routes stop at minima beneath the surface that lie above the lowest site, and gave no clearly lower route on the corrected potential.", "left_out": "The energies have no zero-point or thermal part, and no spin–orbit coupling. The cell is neutral, and the surface has no defects but those named."}, "known_errors": ["Against 87 measured barriers on flat faces, mostly of metals, r²SCAN+rVV10's median error is 26% (0.08 eV), more often too high than too low, which misses our mark of 20%. Between cases that share an adatom or a substrate and differ by over 0.1 eV, it has the right order in 169 of 186 pairs, with a mean error of 47% of the mean difference. The measurements have errors too, and those of different laboratories sometimes differ severalfold. Only 9 of them aren't on metals (Ge(001), Si(001), TiO2(110), graphene), and there the median error is 31% (0.09 eV), or 26% in PBEsol.", "Against 26 measured adsorption energies of metal atoms, nearly all on metals, r²SCAN+rVV10's median error is 26% (0.53 eV; always guessing the measured median gives 15%), and it binds too strongly in 21. That misses our mark of 10%.", "A harder search from other starts, begun on another potential, was made for 19 random cases of this sort (4 slower ones, on the less symmetric faces above all, had not ended, and may do worse). It changed 1 of 18 barriers by over 0.03 eV (+0.12 eV), and 3 more had a value in only one of the searches. Rearranged structures are only met by chance, and it met one over 0.1 eV below the usual search's lowest in 4 of those cases. In one its lowest site was 0.1 eV (3%) lower.", "Thicker or wider slabs of this sort weren't tried with an adatom."], "meanings": "An adsorption energy is from the clean slab and the free atom, and is negative where the atom binds. A barrier for hopping is the highest saddle on the lowest route that was found from the adatom's lowest site to a copy of it, less that site's energy. A structure counts as rearranged, and not as a site, if an atom of the slab has left its place, or if the adatom lies over 2 Å below where it would touch the slab from above (by covalent radii).", "doubts": ["Some of these results are doubtful; see the notes after them."], "energies_eV": {"barrier for hopping, in the easiest direction": {"r²SCAN+rVV10": 0.117, "rev-vdW-DF2": 0.114, "PBEsol": 0.099, "HSE06": 0.163}, "barrier for hopping, in any other direction": {"r²SCAN+rVV10": 0.902, "rev-vdW-DF2": 0.829, "PBEsol": 0.83, "HSE06": 0.84}, "adsorption energy": {"r²SCAN+rVV10": -1.754, "rev-vdW-DF2": -1.649, "PBEsol": -1.589, "HSE06+D3(BJ)": -1.669}}, "agreement_between_methods": ["The barrier for hopping spans 0.064 eV among these 4 methods, or 52% of their mean size.", "The adsorption energy spans 0.165 eV among these 4 methods, or 10% of their mean size.", "They agree on the sign of each energy that more than one of them gives."], "rates_per_second": {"about": "At 25, 100, 250 and 400 °C, for crossing one copy of that saddle from the site that its barrier counts from, by transition-state theory with no tunnelling or recrossing. The prefactors haven't been checked against measurements, and an error of 0.1 eV in a barrier changes a rate 49-fold at 25 °C and 5.6-fold at 400 °C.", "hopping, in the easiest direction": {"prefactor": "6.2e12, 7.8e12, 1.1e13, 1.4e13 (assumed to be kT/h, so these rates may be tenfold off or more)", "note": "The barrier is under 3 kT from 250 °C in r²SCAN+rVV10, rev-vdW-DF2 and PBEsol, and from 400 °C in HSE06. The motion is then no longer by separate hops, and the rate is only a scale.", "r²SCAN+rVV10": "6.5e10, 2.0e11, 8.1e11, 1.9e12", "rev-vdW-DF2": "7.3e10, 2.2e11, 8.7e11, 2.0e12", "PBEsol": "1.3e11, 3.6e11, 1.2e12, 2.5e12", "HSE06": "1.1e10, 4.9e10, 2.9e11, 8.4e11", "fastest_over_slowest": "12, 7.3, 4.1, 3"}, "hopping, in any other direction": {"prefactor": "6.2e12, 7.8e12, 1.1e13, 1.4e13 (assumed to be kT/h, so these rates may be tenfold off or more)", "r²SCAN+rVV10": "3.5e-3, 5.1e0, 2.2e4, 2.5e6", "rev-vdW-DF2": "6.0e-2, 4.9e1, 1.1e5, 8.7e6", "PBEsol": "5.8e-2, 4.8e1, 1.1e5, 8.6e6", "HSE06": "3.9e-2, 3.5e1, 8.8e4, 7.2e6", "fastest_over_slowest": "17, 9.7, 5, 3.5"}}, "routes_in_r²SCAN+rVV10": {"barrier for hopping, in the easiest direction": "The route runs along [1-210]. On the corrected potential the route has 2 moves, of 2.7 and 0.5 Å, and advances by (2.8, 1.5) Å. At its highest saddle it is mostly the surface's atoms that move.", "barrier for hopping, in any other direction": "The route runs across [1-210]. On the corrected potential the route has 2 moves, of 0.9 and 4.3 Å, and advances by (2.5, -4.5) Å."}, "sites_and_saddles_in_r²SCAN+rVV10": {"lowest site": {"nearest_neighbours_A": "1 N at 2.35, 1 N at 2.61, 1 Ga at 2.76, 1 N at 3.25, 1 Ga at 3.30", "height_over_the_clean_slab's_outermost_atom_A": 1.81, "most_displaced_atom_of_the_slab": "Ga, by 0.38 Å", "adatom's_Bader_charge_e": 0.86, "adatom's_Hirshfeld_moment_muB": 0.13, "cell's_moment_muB": 1.0, "highest_filled_and_lowest_empty_level_at_the_sampled_k_points_from_the_vacuum_eV": {"r²SCAN+rVV10": [-3.35, -2.92], "HSE06+D3(BJ)": [-3.5, -2.57]}, "atoms_around_the_adatom_A": "Na 0.00 0.00 0.00; N 1.52 -0.10 -1.79; N -1.20 -1.53 -1.74; Ga -0.15 -0.27 -2.74; N -1.07 1.43 -2.71; Ga -0.05 2.84 -1.69; Ga 2.42 -1.66 -2.10; Ga -0.39 -3.15 -2.07; Ga -2.85 1.40 -2.08; Ga 2.63 1.26 -2.59"}, "saddle of the hop in the easiest direction": {"energy_over_the_lowest_site_eV": 0.117, "nearest_neighbours_A": "2 N at 2.44, 1 Ga at 2.76", "height_over_the_clean_slab's_outermost_atom_A": 1.82, "most_displaced_atom_of_the_slab": "Ga, by 0.14 Å", "adatom's_Bader_charge_e": 0.84, "adatom's_Hirshfeld_moment_muB": 0.11, "cell's_moment_muB": 0.5, "highest_filled_and_lowest_empty_level_at_the_sampled_k_points_from_the_vacuum_eV": {"HSE06+D3(BJ)": [-2.99, -2.78]}, "adatom's_rough_share_of_the_motion_along_the_path": 0.16, "atoms_around_the_adatom_A": "Na 0.00 0.00 0.00; N -1.03 -1.33 -1.77; N 1.68 0.14 -1.77; Ga 0.03 -0.05 -2.76; N -0.89 1.65 -2.73; Ga -0.21 -2.94 -2.09; Ga 2.58 -1.43 -2.09; Ga -2.65 1.60 -1.94; Ga 0.10 3.10 -1.94; Ga -2.75 -1.56 -2.59; Ga 2.81 1.46 -2.59"}, "saddle of the hop in another direction": {"energy_over_the_lowest_site_eV": 0.902, "nearest_neighbours_A": "1 Ga at 2.89", "height_over_the_clean_slab's_outermost_atom_A": 2.59, "most_displaced_atom_of_the_slab": "Ga, by 0.23 Å", "adatom's_Bader_charge_e": 0.72, "adatom's_Hirshfeld_moment_muB": 0.29, "cell's_moment_muB": 1.0, "highest_filled_and_lowest_empty_level_at_the_sampled_k_points_from_the_vacuum_eV": {"r²SCAN+rVV10": [-3.0, -2.41], "HSE06+D3(BJ)": [-3.21, -2.18]}, "adatom's_rough_share_of_the_motion_along_the_path": 0.97, "atoms_around_the_adatom_A": "Na 0.00 0.00 0.00; Ga 0.82 0.89 -2.62; N -0.22 -0.53 -3.50; Ga -2.00 -0.59 -2.89; N -0.08 2.52 -2.59; N -2.85 0.99 -2.57; N 2.39 -2.04 -2.57; Ga 0.70 -2.24 -3.40"}, "other site 1": {"energy_over_the_lowest_site_eV": 0.003, "nearest_neighbours_A": "1 N at 2.35, 1 N at 2.46, 1 Ga at 2.86, 1 Ga at 3.00, 1 Ga at 3.31", "height_over_the_clean_slab's_outermost_atom_A": 1.9, "most_displaced_atom_of_the_slab": "Ga, by 0.36 Å", "adatom's_Bader_charge_e": 0.87, "adatom's_Hirshfeld_moment_muB": 0.09, "cell's_moment_muB": 1.0, "highest_filled_and_lowest_empty_level_at_the_sampled_k_points_from_the_vacuum_eV": {"r²SCAN+rVV10": [-3.21, -2.81]}, "atoms_around_the_adatom_A": "Na 0.00 0.00 0.00; N 1.26 0.71 -1.85; N -1.44 -0.80 -1.83; Ga -0.35 0.48 -2.80; Ga 2.20 -0.97 -1.80; Ga -0.60 -2.41 -2.19; N -1.31 2.18 -2.80; N 1.17 -2.33 -2.81; Ga 2.40 1.97 -2.68"}}, "in_the_other_searches": {"rev-vdW-DF2": {"lowest site": {"nearest_neighbours_A": "1 N at 2.43, 1 N at 2.44, 1 Ga at 2.82", "size_of_the_adatom's_moment_muB": 0.1}, "saddle of the easiest hop": {"nearest_neighbours_A": "1 N at 2.29, 1 Ga at 3.07", "size_of_the_adatom's_moment_muB": 0.19}}, "PBEsol": {"lowest site": {"nearest_neighbours_A": "2 N at 2.42, 1 Ga at 2.77", "size_of_the_adatom's_moment_muB": 0.1}, "saddle of the easiest hop": {"nearest_neighbours_A": "1 N at 2.26, 1 Ga at 3.06", "size_of_the_adatom's_moment_muB": 0.19}}}, "clean_surface": {"band_edges_on_a_Γ_centred_2x2_mesh_from_the_vacuum_eV": {"r²SCAN+rVV10": [-5.87, -3.9], "HSE06+D3(BJ)": [-6.27, -3.46]}, "the_same_at_the_k_points_of_the_adatom's_runs,_which_can_miss_the_edges": {"r²SCAN+rVV10": [-5.87, -3.91], "HSE06+D3(BJ)": [-6.27, -3.46]}}, "free_atom": {"moment_muB": {"r²SCAN+rVV10": 1.0, "rev-vdW-DF2": 1.0, "PBEsol": 1.0, "HSE06+D3(BJ)": 1.0}}, "notes_on_the_results": {"doubts": ["In r²SCAN+rVV10 the saddle of the hop in the easiest direction has partly filled or nearly touching levels, so the energy and moment there may depend on the cell and the k-mesh, and no polaron was sought."]}, "run_times": ["r²SCAN+rVV10 relaxation of a clean slab (96 atoms): 100 s on 16 vCPUs (AMD EPYC).", "search for sites and paths on the learned potential PET-MAD-S v1.6.0 (97 atoms): 357 s on 8 vCPUs (AMD EPYC).", "r²SCAN+rVV10 single points that steer the search in the DFT code, 11 runs (97 atoms): 11 to 19 s each on one H100.", "search for sites and paths on the learned potential PET-OMat-S v1.0.0, corrected to the DFT points so far, 18 runs (97 atoms): 129 to 471 s each on 8 vCPUs (AMD EPYC, Intel Xeon).", "r²SCAN+rVV10 points that settle a minimum, and its search for lower states, in the DFT code, 2 runs (97 atoms): 60 to 66 s each on one H100.", "r²SCAN+rVV10 points that settle a saddle, and its search for lower states, in the DFT code, 8 runs (97 atoms): 36 to 199 s each on one H100.", "r²SCAN+rVV10 single point of a clean slab, with the search for lower states, in the DFT code (96 atoms): 75 s on 16 vCPUs (AMD EPYC).", "r²SCAN+rVV10 states of a free atom in the DFT code (1 atoms): 128 s on 8 vCPUs (Intel Xeon).", "r²SCAN+rVV10 single point of a clean slab, for its band edges, in the DFT code (96 atoms): 11 s on one H200.", "r²SCAN+rVV10 single points for the adatom's vibrations in the DFT code, 2 runs (97 atoms): 22 to 38 s each on one H100.", "rev-vdW-DF2 relaxation of a clean slab, 2 runs (96 atoms): 28 to 140 s each on 16 vCPUs (AMD EPYC).", "rev-vdW-DF2 single point of a clean slab, with the search for lower states, in the DFT code (96 atoms): 91 s on 16 vCPUs (AMD EPYC).", "rev-vdW-DF2 states of a free atom in the DFT code (1 atoms): 24 s on 8 vCPUs (AMD EPYC).", "rev-vdW-DF2 points that settle a minimum, and its search for lower states, in the DFT code, 2 runs (97 atoms): 46 to 105 s each on one H100.", "rev-vdW-DF2 points that settle a saddle, and its search for lower states, in the DFT code, 4 runs (97 atoms): 32 to 87 s each on one H100.", "rev-vdW-DF2 single points that steer the search in the DFT code, 6 runs (97 atoms): 12 to 22 s each on one H100.", "PBEsol relaxation of a clean slab, 2 runs (96 atoms): 22 to 100 s each on 16 vCPUs (AMD EPYC).", "PBEsol single point of a clean slab, with the search for lower states, in the DFT code (96 atoms): 62 s on 16 vCPUs (AMD EPYC).", "PBEsol states of a free atom in the DFT code (1 atoms): 26 s on 8 vCPUs (Intel Xeon).", "PBEsol points that settle a minimum, and its search for lower states, in the DFT code, 4 runs (97 atoms): 36 to 88 s each on one H100.", "PBEsol points that settle a saddle, and its search for lower states, in the DFT code, 7 runs (97 atoms): 44 to 63 s each on one H100.", "PBEsol single points that steer the search in the DFT code, 7 runs (97 atoms): 9 to 17 s each on one H100.", "HSE06+D3(BJ) single point of a clean slab, with the search for lower states, in the DFT code (96 atoms): 38 s on one H200.", "HSE06+D3(BJ) states of a free atom in the DFT code (1 atoms): 64 s on 8 vCPUs (Intel Xeon).", "HSE06+D3(BJ) single point of a clean slab, for its band edges, in the DFT code (96 atoms): 11 s on one H200.", "HSE06+D3(BJ) single points, with the search for lower states, in the DFT code (97 atoms): 150 s on one H100."]}